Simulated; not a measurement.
{"formula": "Tb2O3", "space_group": "C2/m", "property": "large polarons", "method": {"name": "r²SCAN, by Fröhlich's model and Feynman's solution of it, from the band masses, the Born charges and the vibrations at Γ", "program": "our DFT code", "known_error": "In our tests on six simple semiconductors and halides, the electrons' coupling lay within 20% of the value that follows from measurements in five (listed by Devreese, arXiv:cond-mat/0004497) and was half of it in CuCl (whose measured phonon we took from memory), and holes, edges of d or f bands and compounds of Pb, Bi or Po weren't tested; none of those tests used our PAW files with 4f in the core."}, "notes": ["With 4f held in the core, the band edges are those of the other electrons, and the real crystal may have a 4f level between them.", "Masses are in electron masses, at the polar phonons' energy from each band edge, and α is the Fröhlich coupling. The model leaves out short-range forces, which can trap a carrier whatever its α.", "Here k is in the reciprocal vectors of the cell that is given.", "The remaining notes are on the crystal's structure and ground state.", "A real form can lie above another if it is made at high pressure or temperature. DFT can also misrank two forms, as r²SCAN puts rutile above anatase, and hcp Co above bcc.", "Tb is calculated as trivalent, with its 4f electrons held in the core, so their moment and levels are left out. Its PAW file is pslibrary's, regenerated with an added f projector that was set by agreement with VASP.", "Tb's filled 4f level can really lie above the anions' bands, and narrow the gap greatly.", "The gap in r²SCAN is usually too narrow, unless a real 4f level lies inside it."], "caution": "The crystal's structure or ground state is in some doubt; see the notes after the results.", "values": {"electron_frohlich_coupling": 3.17, "electron_polaron_binding_meV": 198, "electron_polaron_mass_m_e": 2.3, "hole_frohlich_coupling": 5.4, "hole_polaron_binding_meV": 345, "hole_polaron_mass_m_e": null, "mean_longitudinal_polar_phonon_meV": 59}, "structure": {"cell": {"a": 13.984, "b": 3.515, "c": 8.656, "beta": 100.03}, "sites": [["Tb", "4i", 0.135, 0, 0.4872], ["Tb", "4i", 0.1906, 0, 0.1374], ["Tb", "4i", 0.4668, 0, 0.1872], ["O", "2a", 0, 0, 0], ["O", "4i", 0.0282, 0, 0.6562], ["O", "4i", 0.2946, 0, 0.3759], ["O", "4i", 0.3251, 0, 0.0294], ["O", "4i", 0.3718, 0, 0.7171]], "relaxed_in": "r²SCAN", "starting_structure": "a measured one from the Crystallography Open Database"}, "ground_state": {"method": "r²SCAN", "program": "our DFT code", "energy_above_hull_meV_per_atom": 23, "magnetic_order_without_4f_moments": "none"}, "notes_on_the_results": {"notes": ["ε∞ is 4.13 and ε₀ is 22.0, and 1/ε∞ − 1/ε₀, as a mean over directions, is 0.196. The longitudinal polar modes that screen most lie between 38 and 77 meV.", "Electrons, at the zone-boundary point k = (1, 0, 0): the conductivity mass is 1.1, and α uses ⟨√m⟩² = 1.1. Summed over the polar modes, α is 3.17, and with a mean phonon of 60 meV the length √(ħ/2mω) is 7.6 Å. The polaron is bound by 198 meV, and its mass is 2.3.", "Holes, at Γ: the conductivity mass is 3.4, and α uses ⟨√m⟩² = 3.1. Summed over the polar modes, α is 5.40, and with a mean phonon of 59 meV the length √(ħ/2mω) is 4.6 Å. The polaron is bound by 345 meV, and its mass is 28. With the band's anisotropy, the coupling adds to the polaron's mass, to first order, as α = 7.22 would in a round band. By direction and band, the masses run from about 0.89 to 13 or more, so one mass stands for them only roughly. The polaron's mass counts as no value, since at so strong a coupling it rises steeply with any error in α, and the carrier may trap itself. Many carriers would lie further from the edge than the band was followed, so the conductivity mass and the polaron's mass are rough. Another valley at a point near k = (0.77, 0.24, 0.13), 0.07 eV further from the gap, is left out.", "Each band within 0.12 eV of an edge is calculated out to 0.4 Å⁻¹ from it, and interpolated smoothly between the calculated directions. The conductivity mass is from the carriers' mean squared speed in those bands, by Boltzmann's weights. Their kT is set to two fifths of the phonons' energy, so that a parabolic band's current would be carried at that energy.", "For the coupling and the range of masses, a band is taken as a parabola in each direction, which understates α and the polaron's mass where it flattens further out. Where it doesn't reach the phonons' energy, the parabola is fitted where it comes nearest to that, and is rough. In the coupling, a split-off band counts by its Boltzmann factor at 300 K, or is left out if it's over 0.04 eV away and flat in some direction. A polaron's mass is the conductivity mass times the factor that Feynman's whole solution gives for the ellipsoid that best fits its band.", "The remaining notes are on the crystal's structure and ground state.", "The crystal lies 23 meV per atom above another structure of this formula, a measured one (COD 1537837) in space group Ia-3."]}, "run_times": {"this_property": ["Our DFT code, r²SCAN DFPT Γ-point phonons, permittivity and Born charges with their ground state (15 atoms, 60 k-points, 80-point k-mesh for the field's response in a reduced basis, 192-point k-mesh for the sum of the electric susceptibility): 7.4 min on 16 vCPUs (Intel Xeon).", "Our DFT code, r²SCAN single point with band energies, 2 runs (15 atoms, 60 k-points, bands at 105 k-points): 7 to 10 s each on 16 vCPUs (Intel Xeon).", "Our DFT code, r²SCAN single point with band energies, 3 runs (15 atoms, 60 k-points): from 14 s (bands at 21 k-points) to 19 s (bands at 41 k-points) on 4 vCPUs (Intel Xeon), summing to 50 s.", "Our DFT code, r²SCAN single point with band energies (15 atoms, 60 k-points, bands at 15 k-points): 9 s on 16 vCPUs (Intel Xeon).", "Together these used 2.2 vCPU-hours."]}}